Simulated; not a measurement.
{"formula": "CaAl12Si4O27", "space_group": "P-3", "property": "Seebeck coefficient against doping and temperature", "of": {"carriers": "holes"}, "method": {"name": "Boltzmann equation at a constant relaxation time, on r²SCAN's bands with spin–orbit coupling", "program": "The DFT code and BoltzTraP2 26.3.1", "known_error": "In our only tests with gaps over 1 eV in r²SCAN, on three oxides and TiCoSb, whose gaps reach 2.2 eV, it fell short of all 14 measured coefficients, typically by a third. Our checks add no k-points between the lines that a note describes, so a value can occasionally be off by several times what they show, above all where many bands cross near an edge, as in a supercell."}, "notes": ["Each mass is that of one parabolic band with as many holes and the same conductivity or Seebeck coefficient.", "The values without an axis are for grains of all orientations side by side.", "While one sign of carrier conducts, the coefficient depends on how the relaxation time changes with energy, and not on its length. The second set of values has scattering in proportion to the density of states, which in doped crystals missed measurements by more, nearly always falling short, and sometimes had the wrong sign.", "Doping only moves the Fermi level in the static crystal's bands, which is crude at 10²¹ per cm³. Phonon drag and polarons are left out, and whether the crystal can be so doped or so heated isn't calculated.", "The remaining notes are on the crystal's structure and ground state.", "The measured crystal that matches it was made under high pressure, and may be only metastable at normal pressure.", "The gap in r²SCAN is typically 20 to 30% too narrow, by our tests."], "caution": "Some of these results are doubtful; see the notes after them.", "values": {"net_doping_per_cm3": [1e+18, 1e+19, 1e+20, 1e+21], "seebeck_coefficient_microvolt_per_K": {"300 K": [796, 597, 399, 200], "600 K": [850, 651, 453, 254], "900 K": [881, 683, 484, 286]}, "seebeck_coefficient_with_scattering_by_density_of_states_microvolt_per_K": {"300 K": [784, 586, 389, 200], "600 K": [864, 666, 468, 272], "900 K": [906, 707, 509, 312]}, "seebeck_coefficient_by_axis_microvolt_per_K": {"a": {"300 K": [791, 592, 394, 195], "600 K": [854, 656, 457, 260], "900 K": [887, 689, 490, 292]}, "c": {"300 K": [806, 608, 409, 211], "600 K": [840, 641, 443, 242], "900 K": [null, null, null, null]}}, "conductivity_over_relaxation_time_1e18_per_ohm_m_s": {"300 K": [0.0028, 0.028, 0.27, 2.5], "600 K": [0.0019, 0.019, 0.19, 1.8], "900 K": [0.0016, 0.016, 0.16, 1.6]}, "conductivity_over_relaxation_time_by_axis_1e18_per_ohm_m_s": {"a": {"300 K": [0.0028, 0.028, 0.28, 2.5], "600 K": [0.0019, 0.019, 0.19, 1.8], "900 K": [0.0017, 0.017, 0.17, 1.6]}, "c": {"300 K": [0.0026, 0.026, 0.26, 2.5], "600 K": [0.0018, 0.018, 0.18, 1.8], "900 K": [null, null, null, null]}}, "fermi_level_below_the_valence_band_top_eV": {"300 K": [-0.19, -0.13, -0.07, -0.01], "600 K": [-0.43, -0.31, -0.19, -0.06], "900 K": [-0.67, -0.49, -0.31, -0.13]}, "conductivity_mass_in_electron_masses": {"300 K": [10, 10, 10, 11], "600 K": [15, 15, 15, 16], "900 K": [18, 18, 18, 18]}, "seebeck_mass_in_electron_masses": {"300 K": [10, 10, 10, 9.6], "600 K": [7.9, 7.9, 7.8, 7.6], "900 K": [6.7, 6.7, 6.7, 6.5]}, "highest_power_factor_over_relaxation_time_1e10_W_per_m_K2_s": {"300 K": 10, "600 K": 12, "900 K": 13}, "doping_at_that_power_factor_per_cm3": {"300 K": 1e+21, "600 K": 1e+21, "900 K": 1e+21}, "seebeck_coefficient_at_that_power_factor_microvolt_per_K": {"300 K": 200, "600 K": 254, "900 K": 286}, "gap_of_these_bands_eV": 6.44}, "structure": {"cell": {"a": 7.232, "c": 8.61}, "sites": [["Ca", "1a", 0, 0, 0], ["Al", "6g", 0.0501, 0.2568, 0.3535], ["Al", "6g", 0.0859, 0.4532, 0.8652], ["Si", "2d", "1/3", "2/3", 0.1413], ["Si", "2d", "1/3", "2/3", 0.5535], ["O", "1b", 0, 0, 0.5], ["O", "2d", "1/3", "2/3", 0.7507], ["O", "6g", 0.045, 0.2252, 0.7587], ["O", "6g", 0.1039, 0.4918, 0.2383], ["O", "6g", 0.1551, 0.6984, 0.0008], ["O", "6g", 0.1648, 0.744, 0.5079]], "relaxed_in": "r²SCAN", "starting_structure": "a measured one from the Crystallography Open Database"}, "ground_state": {"method": "r²SCAN", "program": "dft", "energy_above_hull_meV_per_atom": 27, "magnetic_order": "none"}, "notes_on_the_results": {"notes": ["The holes are so heavy that they may hop rather than move in bands, which the calculation assumes.", "The bands have a gap of 6.44 eV, against a gap of 6.45 eV without spin–orbit coupling.", "Within 0.3 eV of their top, the valence bands have maxima at a point near k = (0.67, −0.33, 0.15) (2 valleys), at a point near k = (0.67, −0.33, 0.25) (2 valleys, 0.01 eV lower), at A (one valley, shared by 2 bands, 0.04 eV lower), at Γ (one valley, shared by 2 bands, 0.13 eV lower) and further off at other points. Here k is in the reciprocal axes of the conventional cell. Valleys with a barrier of under 15 meV between them count as one. Where two bands cross, the interpolation can make the crossing look like a valley.", "The sums count the calculated bands' states within 1.2 eV of the band edges, with BoltzTraP2's limit on the Fermi function's argument (fd._FD_XMAX) set to 60. For the second set, our script finds the mean squared velocity at each energy in bins of 0.005 meV, on up to eight randomly shifted k-meshes.", "BoltzTraP2 interpolated the bands from 111 k-points that symmetry leaves distinct, and misses further points near the edges by about 5 meV. The crystal's lattice planes lie up to 8.6 Å apart, so each k-point near a band edge was put on a line of 20 across the zone, at right angles to those planes. As a check, the sums were repeated with lines of half as many, and with a Fourier series that is smoother from one line to the next, each time with other random shifts. That changes the given tables of Seebeck coefficients and conductivities by 4% or less, with a coefficient's size taken as at least 86 μV/K and at most 500. Any that it changes by over 5%, or doesn't give, is null, as is an axis's coefficient wherever its conductivity is. So is any mass or power factor that rests on one, or itself changes by over 10%, or whose best doping isn't settled.", "The highest power factor is sought among the dopings of 10¹⁷ to 10²¹ per cm³ that give the coefficient the carriers' own sign, and leave the Fermi level within 0.5 eV of the gap. At 300, 600 and 900 K it is still rising at one of those limits."]}, "run_times": {"this_property": ["r²SCAN+SOC single point with band energies, 2 runs (44 atoms, 24 k-points): 31 s (bands at 23 k-points) and 59 s (bands at 49 k-points) on 16 vCPUs (AMD EPYC).", "r²SCAN+SOC single point with band energies (44 atoms, 24 k-points, bands at 85 k-points): 87 s on 16 vCPUs (Intel Xeon).", "BoltzTraP2, band interpolation and Boltzmann transport, 3 runs (44 atoms, 20 bands): from 17 s to 19 s (both of those: 111 irreducible k-points) on 4 vCPUs (AMD EPYC), summing to 54 s.", "BoltzTraP2, band interpolation and search for valleys (44 atoms, 20 bands, 32 irreducible k-points): 2 s on 4 vCPUs (AMD EPYC).", "Together these used 51 vCPU-minutes."]}}